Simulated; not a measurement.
{"formula": "BaNiSb", "space_group": "P2_13", "property": "plasma frequency and Fermi velocity", "method": {"name": "r²SCAN+rVV10", "program": "The DFT code and BoltzTraP2 26.3.1", "known_error": "In our tests on 28 metals, its plasma frequencies missed the measured ones by 13% in the median and were mostly too high, most of all in the magnets Fe and FeSn, at 1.7 and 2.6 times the measured."}, "notes": ["BoltzTraP2 interpolated the bands from 121 irreducible k-points. The sums over the Fermi surface are at 300 K, without spin–orbit coupling. The plasma frequency is Drude's, unscreened. All electrons are taken to have one mean free path λ, which isn't calculated. Correlations that make electrons heavier are left out."], "values": {"plasma_frequency_eV": 1.48, "rms_fermi_velocity_1e5_m_per_s": 2.3, "resistivity_times_mean_free_path_1e-16_ohm_m2": 56.7}, "structure": {"cell": {"a": 6.871}, "sites": [["Ba", "4a", 0.1117, 0.1117, 0.1117], ["Ni", "4a", 0.8445, 0.8445, 0.8445], ["Sb", "4a", 0.4106, 0.4106, 0.4106]], "relaxed_in": "r²SCAN+rVV10", "starting_structure": "a calculated one from the Alexandria database"}, "ground_state": {"method": "r²SCAN+rVV10", "program": "dft", "energy_above_hull_meV_per_atom": 112, "magnetic_order": "none"}, "notes_on_the_results": {"notes": ["On their own k-mesh, these sums have 0.42 states per eV and atom at the Fermi level."]}, "run_times": {"this_property": ["r²SCAN+rVV10 single point with band energies (12 atoms, 128 k-points, bands at 22 k-points): 27 s on 4 vCPUs (Intel Xeon).", "r²SCAN+rVV10 single point with band energies, 4 runs (12 atoms, 128 k-points): from 7 s (bands at 48 k-points) to 38 s (bands at 320 k-points) on 16 vCPUs (AMD EPYC), summing to 94 s.", "BoltzTraP2, band interpolation and Boltzmann transport, 3 runs (12 atoms, 8 bands): from 2 s (22 irreducible k-points) to 3 s (121 irreducible k-points) on 4 vCPUs (Intel Xeon), summing to 7 s.", "Together these used 27 vCPU-minutes."]}}